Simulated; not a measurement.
{"title": "Cl₂ replacing H on (*Si)₃SiH, on Si(111), with one H on each top Si atom", "sort": "exchange of an end group", "process": "chemical etching, by neutral molecules or atoms in a vacuum, with no ions, light or solvent", "equation": "(*Si)₃SiH + Cl₂(g) → (*Si)₃SiCl + HCl(g)", "notation": "A star marks an atom that is bound to the rest of the solid, a dot a dangling bond, and (g) one molecule or atom in the gas.", "surface": "Si(111), with one H on each top Si atom.", "molecules": ["Cl₂, chlorine"], "series": [{"series": "A molecule breaks one of a surface atom's bonds (the proton's relay: none; the surface: Si(111), with one H on each top Si atom; the site: 1; the bond: to H; the atom's end groups: H; the atom's bonds to the solid: 3)", "what_changes": "the etchant", "here": "Cl₂"}, {"series": "A molecule breaks one of a surface atom's bonds (the etchant: Cl₂; the proton's relay: none; the atom's end groups: H; the atom's bonds to the solid: 3; the kind of bond: an end group's)", "what_changes": "the surface and its site", "here": "Si(111), with one H on each top Si atom; site 1; (*Si)₃SiH; bond to H"}], "method": {"slab": "The slab was cut from the bulk crystal, with 3 bilayers and an H-capped back. The lowest bilayer and its H are held. For this record DFT relaxed all but the 27 held atoms of the slab's 72 (Si₅₄H₁₈), in a periodic cell of 11.53 by 11.53 Å at 120° (1.15 nm²) that is 27.5 Å high.", "dft": "Plane-wave PAW DFT, with a cutoff of 510 eV (around which the plane waves fade out), a 2×2 mesh of k-points shifted from Γ by 0.5 and 0.5 of a step, Gaussian smearing of 0.01 eV and a dipole correction. Each gas is one molecule in a box, at the same cutoff. Structures were converged on r²SCAN+rVV10's own forces, to 0.03 eV/Å unless a doubt says otherwise, by our optimiser, in which a learned potential only chooses the next point. Each energy is then a single point with a search for lower electronic states, magnetic ones included. The values in HSE06-D3(BJ), rev-vdW-DF2 and RPBE are such single points on r²SCAN+rVV10's structures, and not those methods' own minima or saddles. RPBE has no dispersion term, so can put a state that dispersion binds, as it does a large adsorbed molecule, far too high.", "search": "Paths were searched with the potential PET-MAD (PET-MAD-S 1.6, learned from r²SCAN without spin), with D3(BJ) added. From 1 choice of reacting atoms it relaxed 105 poses with the bonds half made, tried to climb from 12 of them to saddles, and drove the bonds from 26 other starts, and found 1 path. 2 of the lowest paths were then tried in DFT. The record gives one that runs downhill from the gas if there is one, and otherwise the lowest, preferring those without side reactions. Each saddle has a negative curvature in DFT, and was followed down on both sides. A lower path, or another reaction altogether, may exist. Any barrier between the gas and the path's start wasn't searched for in DFT. Beside those counts, a second search from 30 new starts, with another learned potential, offered DFT one further path. The path that is given came from it. Paths that begin after some other reaction were refused. That was so for 1 of the first search's tries, so another reaction may come first. The lowest product was also sought by a second search, from new starts.", "clusters": "A value “on a cluster” is the slab's in HSE06-D3(BJ), plus the named method's less HSE06-D3(BJ)'s on H10Cl2Si4, which is cut from each structure around the reacting atoms, with H on its 9 cut bonds. A gas is its own cluster. Those runs are the DFT code's, all-electron and scalar-relativistic, with the functionals in x2c-TZVPPall with added diffuse functions, and with no counterpoise correction. CCSD(T) is on restricted Hartree–Fock orbitals, with a frozen core and frozen natural orbitals, in x2c-TZVPPall, and MP2 adds the step to x2c-QZVPPall with diffuse functions, without extrapolating. Whatever the cluster leaves out, such as most of a molecule's binding by dispersion, stays the hybrid's. As a test of the cut, the change from r²SCAN+rVV10 to HSE06-D3(BJ) in the barrier differs by 0.03 eV between cluster and slab, or 8% of that value.", "zero_point_terms": "They are harmonic, from the vibrations of 7 atoms at and around the reacting bonds, with all the others held.", "warnings": "The optimiser's points go through the program's interface for dynamics, which can warn of a trajectory's energy whenever the search jumps to an unrelated structure. A real change of electronic state at a given structure shows against its single point, and is then listed as a doubt."}, "known_errors": ["Where 17 saddles from the same search were set against experiments, mostly for small molecules on silicon and metals, r²SCAN+rVV10's energy from the gas was off by 0.38 eV on average (70% of their mean size), and too low in 16. Against seven measured activation energies of eliminations from silanes, halodisilanes and germanes in the gas, r²SCAN+rVV10 with zero-point terms was off by 0.18 eV on average (8%), and missed our mark on the changes between like reactions (0.28 eV off, or about 100% of their mean size). On those molecules ωB97M-V (7%) and CCSD(T) (5%) met our marks. The highest step of one atom's removal didn't predict the measured activation energies of eight whole etches of Si and SiO₂, and missed our mark. Three of those, all by halogens or their atoms, had a stage for which no path to a stable product was found, and the other five were off by 0.8 eV on average (about 80%).", "In a random 44 steps with a whole barrier, a harder search from another seed moved that by a mean 0.04 eV (3%), and lowered no highest saddle by over 0.05 eV, but in two it found only a barrier 0.3 or 0.5 eV (5 or 48%) higher. Of eight with a partial or stray path, it lowered one by 1.05 eV (75% of those barriers' mean). Of 11 with no barrier, it gave a saddle in one. ", "Energies are electronic ones, extrapolated to no smearing, with no zero-point, thermal or entropy terms and no spin–orbit coupling. They hold for this slab and coverage, and the slab's size wasn't varied for this case."], "doubts": ["In this step both of the molecule's halves form new bonds. A step in which one atom is taken and the rest escapes as a radical wasn't searched, and may be easier."], "reacting_bonds": {"mechanism_searched": "The reacting Si atom gains Cl, and the H atom from which it parts gains Cl.", "site_and_mechanism": "directly", "bonds_to_form": ["Si46–Cl73", "H64–Cl74"], "bonds_to_break": ["Cl73–Cl74", "Si46–H64"]}, "outcome": "One saddle was found on the path.", "values": [{"quantity": "barrier", "definition": "The energy of the saddle less that of the path's start.", "eV": {"r²SCAN+rVV10": 0.38, "CCSD(T) on a cluster": 0.76, "HSE06-D3(BJ)": 0.51, "rev-vdW-DF2": 0.35, "RPBE": 0.44, "ωB97M-V on a cluster": 0.78}, "agreement": "The slab's 3 methods with dispersion span 0.16 eV, or 42% of r²SCAN+rVV10's value.", "zero_point_term_to_add_eV": {"r²SCAN+rVV10": -0.05}}, {"quantity": "saddle's energy from the gas", "definition": "The energy of the saddle less that of the reactants apart. It's negative where the saddle lies below the gas's level.", "eV": {"r²SCAN+rVV10": 0.15, "CCSD(T) on a cluster": 0.61, "HSE06-D3(BJ)": 0.26, "rev-vdW-DF2": 0.1, "RPBE": 0.59, "ωB97M-V on a cluster": 0.63}, "agreement": "The slab's 3 methods with dispersion agree on the sign, and span 0.16 eV, or 107% of r²SCAN+rVV10's value. RPBE, without dispersion, has the same sign as r²SCAN+rVV10.", "zero_point_term_to_add_eV": {"r²SCAN+rVV10": -0.04}}, {"quantity": "reverse barrier", "definition": "The energy of the saddle less that of the path's end.", "eV": {"r²SCAN+rVV10": 3.04, "CCSD(T) on a cluster": 3.54, "HSE06-D3(BJ)": 3.19, "rev-vdW-DF2": 2.81, "RPBE": 3.0, "ωB97M-V on a cluster": 3.57}, "agreement": "The slab's 3 methods with dispersion span 0.38 eV, or 12% of r²SCAN+rVV10's value.", "zero_point_term_to_add_eV": {"r²SCAN+rVV10": -0.03}}, {"quantity": "largest rise", "definition": "Each method's own largest rise from one state to a later one, between the reactants and the products, among the states that it calculated. In r²SCAN+rVV10 it's from the path's start to the saddle.", "eV": {"r²SCAN+rVV10": 0.38, "CCSD(T) on a cluster": 0.76, "HSE06-D3(BJ)": 0.51, "rev-vdW-DF2": 0.35, "RPBE": 0.59, "ωB97M-V on a cluster": 0.78}, "agreement": "The slab's 3 methods with dispersion span 0.16 eV, or 42% of r²SCAN+rVV10's value.", "zero_point_term_to_add_eV": {"r²SCAN+rVV10": -0.05}}, {"quantity": "adsorption energy", "definition": "The energy of the path's start less that of the reactants apart. It's negative where the gas binds, before it reacts. Only places near the reacting sites were searched.", "eV": {"r²SCAN+rVV10": -0.23, "CCSD(T) on a cluster": -0.16, "HSE06-D3(BJ)": -0.24, "rev-vdW-DF2": -0.25, "RPBE": 0.15, "ωB97M-V on a cluster": -0.15}, "agreement": "The slab's 3 methods with dispersion agree on the sign, and span 0.02 eV, or 9% of r²SCAN+rVV10's value. RPBE, without dispersion, has the opposite sign to r²SCAN+rVV10.", "zero_point_term_to_add_eV": {"r²SCAN+rVV10": 0.01}}, {"quantity": "reaction energy", "definition": "The energy of the products apart less that of the reactants apart. It's negative where the step releases energy. The surface after was relaxed from this path's end, and may not be in its lowest form.", "eV": {"r²SCAN+rVV10": -2.8, "CCSD(T) on a cluster": -2.82, "HSE06-D3(BJ)": -2.8, "rev-vdW-DF2": -2.61, "RPBE": -2.46, "ωB97M-V on a cluster": -2.82}, "agreement": "The slab's 3 methods with dispersion agree on the sign, and span 0.19 eV, or 7% of r²SCAN+rVV10's value. RPBE, without dispersion, has the same sign as r²SCAN+rVV10.", "zero_point_term_to_add_eV": {"r²SCAN+rVV10": -0.02}}, {"quantity": "reaction energy before anything leaves", "definition": "The energy of the path's end less that of the reactants apart.", "eV": {"r²SCAN+rVV10": -2.89, "CCSD(T) on a cluster": -2.94, "HSE06-D3(BJ)": -2.93, "rev-vdW-DF2": -2.71, "RPBE": -2.41, "ωB97M-V on a cluster": -2.94}, "agreement": "The slab's 3 methods with dispersion agree on the sign, and span 0.22 eV, or 8% of r²SCAN+rVV10's value. RPBE, without dispersion, has the same sign as r²SCAN+rVV10.", "zero_point_term_to_add_eV": {"r²SCAN+rVV10": -0.01}}, {"quantity": "desorption energy of what leaves", "definition": "The energy of the products apart less that of the path's end. It includes the surface's relaxation afterwards, and no barrier to it was searched for.", "eV": {"r²SCAN+rVV10": 0.09, "CCSD(T) on a cluster": 0.12, "HSE06-D3(BJ)": 0.13, "rev-vdW-DF2": 0.1, "RPBE": -0.05, "ωB97M-V on a cluster": 0.12}, "agreement": "The slab's 3 methods with dispersion agree on the sign, and span 0.04 eV. RPBE, without dispersion, has the opposite sign to r²SCAN+rVV10.", "zero_point_term_to_add_eV": {"r²SCAN+rVV10": -0.01}}], "rate_constants": {"about": "log₁₀ of rates in s⁻¹ over one saddle at one site, by harmonic transition-state theory. Each takes its method's energies, and r²SCAN+rVV10's quantum vibrations of the atoms that the zero-point terms cover, with those under 50 cm⁻¹ raised to that. The spread is that of the methods with dispersion. It isn't the whole error, since tunnelling, other paths, anharmonic motion and the other atoms' entropy are left out. None is given where a barrier is too low for the theory, or from a molecule that the method binds by under 3kT. They haven't been checked against measurements, and aren't rates of growth or etching.", "tables": [{"of": "From the gas over the saddle. It's for a free site and an ideal gas at 1 Torr, and holds while adsorbed molecules mostly desorb again. None is given where they would mostly fill the site.", "rates": [{"celsius": 25, "log10_per_second": {"r²SCAN+rVV10": 0.4, "CCSD(T) on a cluster": -7.3, "HSE06-D3(BJ)": -1.5, "rev-vdW-DF2": 1.3, "RPBE": -7.1, "ωB97M-V on a cluster": -7.8}, "spread_in_decades": 9.1}, {"celsius": 250, "log10_per_second": {"r²SCAN+rVV10": 1.6, "CCSD(T) on a cluster": -2.8, "HSE06-D3(BJ)": 0.5, "rev-vdW-DF2": 2.0, "RPBE": -2.7, "ωB97M-V on a cluster": -3.1}, "spread_in_decades": 5.1}, {"celsius": 600, "log10_per_second": {"r²SCAN+rVV10": 2.3, "CCSD(T) on a cluster": -0.3, "HSE06-D3(BJ)": 1.7, "rev-vdW-DF2": 2.6, "RPBE": -0.2, "ωB97M-V on a cluster": -0.5}, "spread_in_decades": 3.1}]}, {"of": "From the path's start over the saddle. The molecule can desorb instead, so this doesn't rank gases by how readily they react.", "rates": [{"celsius": 25, "log10_per_second": {"r²SCAN+rVV10": 6.8, "CCSD(T) on a cluster": 0.3, "HSE06-D3(BJ)": 4.6, "rev-vdW-DF2": 7.3, "RPBE": null, "ωB97M-V on a cluster": 0.0}, "spread_in_decades": 7.3}, {"celsius": 250, "log10_per_second": {"r²SCAN+rVV10": 9.3, "CCSD(T) on a cluster": 5.6, "HSE06-D3(BJ)": 8.1, "rev-vdW-DF2": 9.6, "RPBE": null, "ωB97M-V on a cluster": 5.5}, "spread_in_decades": 4.1}, {"celsius": 600, "log10_per_second": {"r²SCAN+rVV10": 10.7, "CCSD(T) on a cluster": null, "HSE06-D3(BJ)": 10.0, "rev-vdW-DF2": 10.9, "RPBE": null, "ωB97M-V on a cluster": null}}]}, {"of": "Backwards from the path's end over the saddle. The molecule can desorb instead, so this doesn't rank gases by how readily they react.", "rates": [{"celsius": 25, "log10_per_second": {"r²SCAN+rVV10": null, "CCSD(T) on a cluster": -48.2, "HSE06-D3(BJ)": -42.3, "rev-vdW-DF2": -35.7, "RPBE": null, "ωB97M-V on a cluster": -48.7}}]}]}, "notes": ["A separate search over sites and conformers found no product of this equation alone that lies more than 0.05 eV below this path's."], "states": {"about": "All of these are r²SCAN+rVV10's, unless a key names another method. An atom's number is its place in the cell, and a bonded neighbour is any atom within about 1.3 times the sum of the covalent radii, which at a saddle can be a mere contact. Energies count from the surface before the step, with any arriving gas far away. An imaginary wavenumber is from DFT's curvature along a direction that the optimiser's model gave, so its size is a lower limit. Stiff vibrations are the harmonic ones above 1300 cm⁻¹, of the atoms around the reacting bonds alone. Bader's charges are left out where their basins were doubtful, and on a slab with covalent bonds between like atoms, where their signs can mislead. Löwdin's are on another scale, and are too positive by the electrons that their orbitals miss, as their mean shows. A slab's gap and edges are those of the whole thin slab at its k-points, surface states and underside included, so they aren't the material's own. Those points omit Γ, so they can overstate even the slab's gap, and serve only to compare states. Where a molecule has no bound empty level, its LUMO is a state of its box. The dipole is the whole cell's, and is positive where its positive end is on top.", "in_order": [{"state": "the surface before the step", "is": "a minimum", "lengths_Å": {"Si46–H64": 1.49}, "stiff_vibrations_per_cm": [2149], "bonded_neighbours_Å": {"Si46": "H64 1.49, Si45 2.34, Si37 2.35, Si43 2.35", "H64": "Si46 1.49"}, "loewdin_charges_e": {"Si46": 0.15, "H64": -0.05, "mean of all atoms": 0.04}, "gap_eV": {"r²SCAN+rVV10": 1.42, "HSE06-D3(BJ)": 1.85}, "band_edges_from_the_vacuum_eV": {"r²SCAN+rVV10": {"highest_filled": -5.04, "lowest_empty": -3.62}, "HSE06-D3(BJ)": {"highest_filled": -5.27, "lowest_empty": -3.42}}, "dipole_e_Å": 0.0}, {"state": "the arriving gas", "is": "a molecule of Cl₂", "lengths_Å": {"Cl73–Cl74": 1.99}, "bonded_neighbours_Å": {"Cl73": "Cl74 1.99", "Cl74": "Cl73 1.99"}, "loewdin_charges_e": {"Cl73": 0.05, "Cl74": 0.05, "mean of all atoms": 0.05}, "homo_lumo_gap_eV": {"r²SCAN+rVV10": 3.47, "HSE06-D3(BJ)": 4.75}}, {"state": "the path's start", "is": "a minimum", "energy_eV": -0.23, "lengths_Å": {"Si46–Cl73": 5.17, "H64–Cl74": 2.14, "Cl73–Cl74": 2.03, "Si46–H64": 1.52}, "stiff_vibrations_per_cm": [1990], "bonded_neighbours_Å": {"Si46": "H64 1.52, Si43 2.34, Si37 2.35, Si45 2.35", "H64": "Si46 1.52", "Cl73": "Cl74 2.03", "Cl74": "Cl73 2.03"}, "loewdin_charges_e": {"Si46": 0.18, "H64": -0.05, "Cl73": -0.02, "Cl74": 0.04, "mean of all atoms": 0.04}, "gap_eV": {"r²SCAN+rVV10": 1.12, "HSE06-D3(BJ)": 1.76}, "dipole_e_Å": -0.15}, {"state": "the saddle", "is": "a saddle", "energy_eV": 0.15, "lengths_Å": {"Si46–Cl73": 4.51, "H64–Cl74": 1.45, "Cl73–Cl74": 2.47, "Si46–H64": 1.91}, "angles_deg": {"Cl74–Cl73–Si46": 22, "H64–Si46–Cl73": 59, "Cl73–Cl74–H64": 172, "Si46–H64–Cl74": 90}, "imaginary_wavenumber_per_cm": 207, "stiff_vibrations_per_cm": [1709], "bonded_neighbours_Å": {"Si46": "Si45 2.34, Si37 2.34, Si43 2.36, Cl74 2.41", "H64": "Cl74 1.45", "Cl73": "Cl74 2.47", "Cl74": "H64 1.45, Si46 2.41, Cl73 2.47"}, "loewdin_charges_e": {"Si46": 0.3, "H64": 0.12, "Cl73": -0.5, "Cl74": 0.1, "mean of all atoms": 0.04}, "gap_eV": {"r²SCAN+rVV10": 1.37, "HSE06-D3(BJ)": 1.8}, "dipole_e_Å": -0.8}, {"state": "the path's end", "is": "a minimum", "energy_eV": -2.89, "lengths_Å": {"Si46–Cl73": 2.09, "H64–Cl74": 1.28, "Cl73–Cl74": 4.02, "Si46–H64": 6.01}, "stiff_vibrations_per_cm": [2956], "bonded_neighbours_Å": {"Si46": "Cl73 2.09, Si43 2.35, Si37 2.35, Si45 2.35", "H64": "Cl74 1.28", "Cl73": "Si46 2.09", "Cl74": "H64 1.28"}, "loewdin_charges_e": {"Si46": 0.38, "H64": 0.27, "Cl73": -0.25, "Cl74": -0.18, "mean of all atoms": 0.04}, "gap_eV": {"r²SCAN+rVV10": 1.42, "HSE06-D3(BJ)": 1.84}, "dipole_e_Å": -0.17}, {"state": "the surface after the step", "is": "a minimum", "lengths_Å": {"Si46–Cl73": 2.09}, "bonded_neighbours_Å": {"Si46": "Cl73 2.09, Si37 2.34, Si45 2.35, Si43 2.35", "Cl73": "Si46 2.09"}, "loewdin_charges_e": {"Si46": 0.38, "Cl73": -0.25, "mean of all atoms": 0.04}, "gap_eV": {"r²SCAN+rVV10": 1.42, "HSE06-D3(BJ)": 1.84}, "band_edges_from_the_vacuum_eV": {"r²SCAN+rVV10": {"highest_filled": -5.25, "lowest_empty": -3.83}, "HSE06-D3(BJ)": {"highest_filled": -5.49, "lowest_empty": -3.65}}, "dipole_e_Å": -0.13}, {"state": "the leaving gas", "is": "a molecule of HCl", "lengths_Å": {"H64–Cl74": 1.28}, "stiff_vibrations_per_cm": [2972], "bonded_neighbours_Å": {"H64": "Cl74 1.28", "Cl74": "H64 1.28"}, "loewdin_charges_e": {"H64": 0.28, "Cl74": -0.19, "mean of all atoms": 0.05}, "homo_lumo_gap_eV": {"r²SCAN+rVV10": 7.77, "HSE06-D3(BJ)": 8.29}}]}, "structures": {"about": "Positions in Å of the reacting groups and the atoms that hold them, with the vacuum along +z. The minima and saddles are r²SCAN+rVV10's. The slab is periodic in its plane, so two bonded atoms may be printed a cell apart.", "the path's start": "Si37 5.78 5.55 13.78; Si43 1.90 5.56 13.75; Si45 3.85 2.21 13.79; Si46 3.83 4.45 14.49; H64 3.72 4.51 16.00; Cl73 6.58 2.84 18.55; Cl74 5.19 3.65 17.31", "the saddle": "Si37 5.81 5.57 13.75; Si43 1.90 5.56 13.77; Si45 3.85 2.17 13.75; Si46 3.87 4.42 14.38; H64 3.23 4.79 16.14; Cl73 6.21 3.07 17.99; Cl74 4.38 4.12 16.71", "the path's end": "Si37 5.77 5.55 13.76; Si43 1.91 5.56 13.78; Si45 3.84 2.21 13.76; Si46 3.84 4.44 14.50; H64 -0.34 6.82 18.11; Cl73 3.86 4.43 16.59; Cl74 0.74 6.21 18.41"}, "run_times": ["search for the step's paths with the learned potential PET-MAD and D3(BJ) (74 atoms): 5,236 s on 16 vCPUs (AMD EPYC).", "starts for a second search with the learned potential PET-MAD and D3(BJ) (74 atoms): 251 s on 8 vCPUs (AMD EPYC).", "searches for saddles and their ends with a learned potential, and not DFT (74 atoms): 137 s on one shared H100.", "single points on a second search's paths with the learned potential PET-MAD and D3(BJ) (74 atoms): 23 s on 4 vCPUs (AMD EPYC).", "r²SCAN+rVV10 relaxation, with the learned potential PET-MAD choosing the steps, 7 runs (72 to 74 atoms): 28 to 118 s each on 16 vCPUs (AMD EPYC, Intel Xeon).", "r²SCAN+rVV10 single point, with a search for lower electronic states, 10 runs (72 to 74 atoms): 38 to 81 s each on 16 vCPUs (AMD EPYC, Intel Xeon).", "r²SCAN+rVV10 relaxation of a molecule in the DFT code, with the learned potential PET-MAD choosing the steps, 2 runs (2 atoms): 10 to 29 s each on 8 vCPUs (AMD EPYC).", "r²SCAN+rVV10 single point of a molecule in the DFT code, with a search for lower electronic states, 2 runs (2 atoms): 13 to 20 s each on 8 vCPUs (AMD EPYC).", "r²SCAN+rVV10 search for saddles and their ends in the DFT code, with the learned potential PET-MAD choosing the steps (74 atoms): 928 s on 16 vCPUs (Intel Xeon).", "search for the lowest product with the learned potential PET-MAD and D3(BJ) (74 atoms): 59 s on 16 vCPUs (Intel Xeon).", "first guesses at the step's saddles with the learned potential PET-MAD and D3(BJ) (74 atoms): 143 s on 16 vCPUs (Intel Xeon).", "relaxations with a learned potential, and not DFT (72 atoms): 8 s on one shared H100.", "checks of the proposed structures with the learned potential PET-MAD and D3(BJ) (74 atoms): 18 s on 8 vCPUs (AMD EPYC).", "rev-vdW-DF2 single point of a molecule in the DFT code, with a search for lower electronic states, 2 runs (2 atoms): 9 to 16 s each on 8 vCPUs (AMD EPYC).", "RPBE single point of a molecule in the DFT code, with a search for lower electronic states, 2 runs (2 atoms): 5 to 10 s each on 8 vCPUs (AMD EPYC).", "HSE06-D3(BJ) single point of a molecule in the DFT code, with a search for lower electronic states, 2 runs (2 atoms): 9 to 19 s each on 8 vCPUs (AMD EPYC).", "rev-vdW-DF2 single point, with a search for lower electronic states (72 atoms): 29 s on 16 vCPUs (AMD EPYC).", "RPBE single point, with a search for lower electronic states (72 atoms): 24 s on 16 vCPUs (AMD EPYC).", "HSE06-D3(BJ) single point, with a search for lower electronic states (72 atoms): 15 s on one H200.", "rev-vdW-DF2 single points on 4 structures in the DFT code, with a search for lower electronic states (74 atoms): 192 s on 16 vCPUs (AMD EPYC).", "RPBE single points on 4 structures in the DFT code, with a search for lower electronic states (74 atoms): 125 s on 16 vCPUs (AMD EPYC).", "HSE06-D3(BJ) single points on 4 structures in the DFT code, with a search for lower electronic states (74 atoms): 46 s on one H200.", "r²SCAN+rVV10 force constants by finite differences in the DFT code, 5 runs (72 to 74 atoms): 139 to 342 s each on 16 vCPUs (AMD EPYC).", "r²SCAN+rVV10 force constants by finite differences in the DFT code, 2 runs (2 atoms): 23 to 33 s each on 8 vCPUs (AMD EPYC).", "single points of a molecule or a capped cluster in HSE06-D3(BJ), ωB97M-V, r²SCAN+rVV10, in a triple-zeta basis, in the DFT code, 7 runs (2 to 16 atoms): 3 to 17 s each on 8 vCPUs (AMD EPYC).", "CCSD(T) of a molecule or a capped cluster in a triple-zeta basis, with MP2 in a quadruple-zeta one, in the DFT code, 4 runs (2 to 14 atoms): 4 to 63 s each on 8 vCPUs (AMD EPYC).", "CCSD(T) of a molecule or a capped cluster in a triple-zeta basis, with MP2 in a quadruple-zeta one, in the DFT code, 3 runs (16 atoms): 55 to 67 s each on 16 vCPUs (AMD EPYC, Intel Xeon)."]}